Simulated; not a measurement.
{"material": "a (001) superlattice of anatase TiO₂ and GeO₂, with 5 and 1 planes of cations in turn, stress-free", "wanted": "its energy against competing phases", "series": ["a (001) superlattice of anatase TiO₂ and GeO₂, stress-free: the number of planes of each changes", "a (001) superlattice of anatase TiO₂ and another oxide, with 5 and 1 planes of cations in turn, stress-free: that oxide changes"], "method": "Plane-wave PAW DFT in VASP 6.6.1 (a patched build, r10), at 0 K and without spin, in a neutral periodic cell, Ti₁₀Ge₂O₂₄. It has a cutoff of 600 eV, mostly the GW potentials, a correction for Pulay stress, and 16 k-points, moved a quarter of a step off Γ. The learned potential PET-MAD searched for distortions from 34 shaken starts, and PBEsol relaxed its lowest minimum. Each functional relaxed the atoms and the lattice itself, and went on downhill wherever a vibration at Γ was unstable, alone or with a strain, whose stiffness was taken from the learned potential. So only distortions with this cell's period were tried. Each other phase has its own search and relaxations, in a cell and on a k-mesh of its own. HSE06's energies are for the r²SCAN+rVV10 structures, as PBEsol's on a fine k-mesh plus the hybrid's change from it on a coarse one.", "definitions": "A formula unit is that of the undoped host, TiO₂, with its share of any added or missing atoms. Energies have no zero-point or thermal part, and no surfaces. A cell's framework is the bonds of the cations on Ti's sites, up to 1.3 times each one's mean length. The cell counts as its phase while it keeps most of the ideal framework's bonds, gains few others, and keeps roughly its shape, so it may be tilted, distorted, or rebuilt around a dopant. Coordinations are Hoppe's effective ones. Other compounds of these elements, which weren't tried, may lie lower.", "known_errors": ["Against measurements, where the first method is judged by marks that were set beforehand.", "The enthalpy from undoped rutile to anatase, brookite and α-PbO₂-type TiO₂, in r²SCAN+rVV10, PBEsol, the LDA and HSE06: 3 changes are off by 169%, 287%, 240% and 305% of their mean size (mark 50%); the sign is right in 0, 0, 0 and 0 of 3 (mark 100%). That misses.", "No superlattice has a check against measurements.", "No energy of splitting has a check against measurements.", "In four cases, finer k-meshes moved these energies by up to 1.5 meV per formula unit (6% of that difference), and HSE06's by up to 4 meV (1% of that one).", "The learned potential slightly favours polar forms. Of the first 135 cells that were searched again from another seed, two ended lower, by 1 and 4 meV per formula unit. "], "a_formula_unit_could_split_into": {"anatase TiO₂": 0.833, "rutile GeO₂": 0.167}, "its energy over the compounds into which it could split, in meV per formula unit": {"r²SCAN+rVV10": 74.8, "PBEsol": 55.8, "LDA": 66.6, "HSE06": 60.1, "methods_agree_on_the_sign": "yes"}, "each_phase_in_r²SCAN+rVV10": {"anatase": {"space_group": "I-4m2", "a_b_c_A": [3.748, 3.748, 9.574], "volume_per_formula_unit_A3": 33.62, "mean_bond_A_and_coordination": {"Ti": [1.942, 5.9], "Ge": [1.898, 6.0]}, "framework's_bonds": {"ideal": 72, "lost": 0, "new": 0}, "largest_shift_from_an_ideal_site_A": 0.11, "HSE06_gap_eV": 3.56}, "anatase TiO₂": {"space_group": "I4_1/amd", "a_b_c_A": [3.775, 3.775, 9.528], "volume_per_formula_unit_A3": 33.94, "mean_bond_A_and_coordination": {"Ti": [1.945, 6.0]}, "framework's_bonds": {"ideal": 48, "lost": 0, "new": 0}, "largest_shift_from_an_ideal_site_A": 0.0, "HSE06_gap_eV": 3.69}, "rutile GeO₂": {"space_group": "P4_2/mnm", "a_b_c_A": [4.404, 4.404, 2.875], "volume_per_formula_unit_A3": 27.87, "mean_bond_A_and_coordination": {"Ge": [1.887, 6.0]}, "framework's_bonds": {"ideal": 48, "lost": 0, "new": 0}, "largest_shift_from_an_ideal_site_A": 0.0, "HSE06_gap_eV": 3.77}}, "run_times": ["a search with the learned potential PET-MAD, 3 runs (24 to 36 atoms): 45 to 75 s each on 16 vCPUs (AMD EPYC, Intel Xeon).", "PBEsol relaxation in VASP, 2 runs (36 atoms): 294 to 502 s each on 32 vCPUs (AMD EPYC, Intel Xeon).", "PBEsol forces on displaced atoms in VASP, 4 runs (36 atoms): 1,224 to 1,621 s each on 32 vCPUs (AMD EPYC, Intel Xeon).", "r²SCAN+rVV10 relaxation in VASP (36 atoms): 1,781 s on 32 vCPUs (AMD EPYC).", "PBEsol permittivity and Born charges by perturbation theory in VASP, 2 runs (36 atoms): 2,942 to 3,110 s each on 32 vCPUs (AMD EPYC, Intel Xeon).", "r²SCAN+rVV10 forces on displaced atoms in VASP, 7 runs (36 atoms): 576 to 1,154 s each on 32 vCPUs (AMD EPYC, Intel Xeon).", "r²SCAN+rVV10 forces on a crystal that slides across the grid in VASP, 4 runs (24 to 36 atoms): 154 to 1,312 s each on 16 vCPUs (AMD EPYC, Intel Xeon).", "r²SCAN+rVV10 relaxation under constant forces in VASP (36 atoms): 1,731 s on 32 vCPUs (AMD EPYC).", "r²SCAN+rVV10 levels on a fine mesh in VASP (36 atoms): 241 s on 32 vCPUs (AMD EPYC).", "PBEsol relaxation under constant forces in VASP (36 atoms): 401 s on 32 vCPUs (AMD EPYC).", "PBEsol levels on a fine mesh in VASP, 2 runs (36 atoms): 164 to 248 s each on 32 vCPUs (AMD EPYC, Intel Xeon).", "LDA relaxation in VASP (36 atoms): 583 s on 32 vCPUs (Intel Xeon).", "LDA forces on displaced atoms in VASP, 3 runs (36 atoms): 279 to 1,556 s each on 32 vCPUs (AMD EPYC, Intel Xeon).", "LDA permittivity and Born charges by perturbation theory in VASP (36 atoms): 2,505 s on 32 vCPUs (AMD EPYC).", "LDA relaxation under constant forces in VASP (36 atoms): 444 s on 32 vCPUs (AMD EPYC).", "LDA levels on a fine mesh in VASP (36 atoms): 153 s on 32 vCPUs (Intel Xeon).", "HSE06 single point in VASP, 3 runs (24 to 36 atoms): 485 to 1,819 s each on 32 vCPUs (AMD EPYC, Intel Xeon).", "dielectric-dependent hybrid single point in VASP (36 atoms): 1,806 s on 32 vCPUs (AMD EPYC).", "PBEsol relaxation in VASP, 4 runs (24 atoms): 164 to 215 s each on 16 vCPUs (AMD EPYC, Intel Xeon).", "PBEsol forces on displaced atoms in VASP, 2 runs (24 atoms): 558 to 584 s each on 16 vCPUs (AMD EPYC).", "r²SCAN+rVV10 relaxation in VASP, 4 runs (24 atoms): 640 to 1,412 s each on 16 vCPUs (AMD EPYC, Intel Xeon).", "PBEsol permittivity and Born charges by perturbation theory in VASP, 2 runs (24 atoms): 895 to 937 s each on 16 vCPUs (AMD EPYC).", "r²SCAN+rVV10 forces on displaced atoms in VASP, 3 runs (24 atoms): 676 to 924 s each on 16 vCPUs (AMD EPYC).", "LDA relaxation in VASP, 2 runs (24 atoms): 190 to 311 s each on 16 vCPUs (AMD EPYC, Intel Xeon).", "LDA forces on displaced atoms in VASP, 2 runs (24 atoms): 302 to 407 s each on 16 vCPUs (AMD EPYC).", "PBEsol levels on a fine mesh in VASP, 2 runs (24 atoms): 126 to 258 s each on 16 vCPUs (AMD EPYC, Intel Xeon)."]}